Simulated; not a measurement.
{"formula": "CoAsS", "space_group": "Pmn2_1", "property": "band gap under pressure", "method": {"name": "r²SCAN, from cells of slightly less and more volume with the shape and atoms relaxed, at 0 K", "program": "dft", "known_error": "In our tests of r²SCAN on nine mostly stiff crystals without moments, the gap's dE/d ln V was on average 1.0 eV from the measured one and its dE/dP 7 meV per GPa, though a soft crystal's error per GPa can be many times that."}, "caution": "Some of these results are doubtful; see the notes after them.", "structure": {"cell": {"a": 3.467, "b": 4.585, "c": 5.546}, "sites": [["Co", "2a", 0, 0.2388, 0], ["As", "2a", 0, 0.4585, 0.3758], ["S", "2a", 0, 0.0512, 0.6258]], "relaxed_in": "r²SCAN", "starting_structure": "a measured one from the Crystallography Open Database"}, "values": {"gap_slope_with_pressure_meV_per_GPa": -0.3, "gap_slope_with_log_volume_eV": 0.04, "least_direct_gap_slope_with_log_volume_eV": -0.19, "hydrostatic_bulk_modulus_GPa": 141}, "ground_state": {"method": "r²SCAN", "program": "dft", "energy_above_hull_meV_per_atom": 0, "band_gap_eV": 0.09, "magnetic_order": "none"}, "notes_on_the_results": {"notes": ["With 1% less and more volume (steps of 0.01 in ln V), and the shape and atoms relaxed, the pressure changes by +1.44 and −1.38 GPa, which is a bulk modulus of 141 GPa. Each 1% of volume changes a by 0.36%, b by 0.33% and c by 0.31%.", "The r²SCAN gap changes by 0 meV when squeezed and by 0 meV when stretched, so dE/d ln V is 0.04 eV and dE/dP is −0.3 meV per GPa.", "The least direct gap changes by +2 meV when squeezed and by −2 meV when stretched, so its dE/d ln V is −0.19 eV and its dE/dP is 1.4 meV per GPa.", "A slope of under 1 eV in the volume is within the method's error, so even its sign is unsure.", "The remaining notes are on the crystal's structure and ground state.", "The crystal's relaxation began in space group P2_1 with 6 atoms in the primitive cell, and ended within 0.03 Å of the higher symmetry of space group Pmn2_1.", "In r²SCAN, a gap as narrow as this crystal's is often half the real one, or less."]}, "run_times": {"this_property": ["r²SCAN relaxation in a fixed cell, 6 runs (6 atoms, 420 k-points): from 27 s (1 step) to 2.8 min (4 steps) on 4 vCPUs (Intel Xeon), summing to 6.7 min.", "r²SCAN single point with band energies, 3 runs (6 atoms, 240 k-points, bands at 249 k-points): 36 to 40 s each on 4 vCPUs (Intel Xeon), summing to 1.9 min.", "Together these used 34 vCPU-minutes."]}}